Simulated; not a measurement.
{"formula": "Cu2CdSiTe2Se2", "space_group": "Fmm2", "property": "electric field gradients and quadrupole couplings", "method": {"name": "r²SCAN+rVV10", "program": "dft", "known_error": "In our tests on 74 crystals, 83 quadrupole couplings of various elements lay typically 10% from the measured ones, and within 25% four times in five, though small ones can be far off."}, "notes": ["The gradients are for atoms at rest. Vzz is the tensor's principal value of largest size. A coupling is the size of eQVzz/h, for the isotope's tabulated quadrupole moment Q (Stone, IAEA, INDC(NDS)-0833, 2021).", "Spin–orbit coupling is left out, which can move the gradients at and beside Te. In our tests it moved some heavy elements' by next to nothing, and Bi's in Bi₂Se₃ by over half.", "The remaining notes are on the crystal's structure and ground state.", "r²SCAN+rVV10 puts Cu's and Ag's filled d levels too high, so such a compound's gap is typically 0.6 to 1.1 eV too narrow, and can close."], "values": {"sites": {"Cu": {"Vzz_1e21_V_per_m2": 0.62, "asymmetry": 0.27, "Vzz_axis": "at 81° to its shortest bond (to Se)", "isotope": "63Cu", "quadrupole_coupling_size_MHz": 3.3, "highest_NQR_line_MHz": 1.67}, "Cd": {"Vzz_1e21_V_per_m2": 5.37, "asymmetry": 0.55}, "Si": {"Vzz_1e21_V_per_m2": 0.35, "asymmetry": 0.64}, "Te": {"Vzz_1e21_V_per_m2": 37.7, "asymmetry": 0.58}, "Se": {"Vzz_1e21_V_per_m2": 23.3, "asymmetry": 0.02}}}, "structure": {"cell": {"a": 8.347, "b": 8.419, "c": 11.27}, "sites": [["Cu", "8b", 0.25, 0.25, 0], ["Cd", "4a", 0, 0, 0.2271], ["Si", "4a", 0, 0, 0.7296], ["Te", "8c", 0, 0.2308, 0.8715], ["Se", "8d", 0.2215, 0, 0.6047]], "relaxed_in": "r²SCAN+rVV10", "starting_structure": "a calculated one from the Open Quantum Materials Database"}, "ground_state": {"method": "r²SCAN+rVV10", "program": "dft", "energy_above_hull_meV_per_atom": 31, "magnetic_order": "none"}, "notes_on_the_results": {"notes": ["By Löwdin's projections, Cu's d orbitals hold 9.84 electrons, and dxy + dx²−y² − (dxz + dyz)/2 − dz² is +0.01, with z along the axis of Vzz. These counts move charge from anions to cations, so they compare only between sites with like neighbours, and to about 0.03 electron. A positive imbalance makes Vzz more positive, but uneven p orbitals, which aren't counted, often outweigh it."]}, "run_times": {"this_property": ["r²SCAN+rVV10 single point with electric field gradients (8 atoms, 200 k-points): 20 s on 4 vCPUs (AMD EPYC).", "r²SCAN+rVV10 single point (8 atoms, 200 k-points): 26 s on 4 vCPUs (AMD EPYC).", "Together these used 3.1 vCPU-minutes."]}}